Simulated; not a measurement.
{"formula": "Pd3Se4", "space_group": "Fd-3m", "property": "phonon-limited electrical resistivity", "method": {"name": "Harmonic phonons and their coupling to the electrons by linear response in r²SCAN, without spin–orbit coupling, and then the Boltzmann equation, whose result our own script scales to the converged plasma energy", "program": "dft", "known_error": "In our tests it gave 0.35 to 1.6 times the measured resistivities of 37 compounds, and typically 0.85 times."}, "notes": ["The mesh of phonons stands for a supercell 15 Å wide. The electrons' smearing of 0.4 eV, with which the phonons were calculated, can hide a weak charge-density wave. For the sums over the Fermi surface, the phonons and their coupling were interpolated onto a much denser mesh.", "The wire is a square one along an edge of the cubic cell, whose walls scatter every electron diffusely. Wires in other directions may differ: in our two tests on cubic metals, they gave up to 7% more in NiAl, and about twice as much in ReO₃.", "The mean free path isn't scaled to the converged plasma energy, and its convergence with the mesh for the Fermi surface wasn't checked. With an eighth of the points on the mesh for the Fermi surface, the resistivity comes out within 1%, and the wire's differs by under 1%. The full mesh's density of states is within 3% of the converged one. The phonons' own mesh wasn't refined.", "Spin fluctuations are left out, and if they are strong here they would add to the resistivity.", "In our tests on 20 superconductors, λ in r²SCAN was typically 1.5 times the value inferred from experiment."], "values": {"resistivity_300K_microohm_cm": 57, "resistivity_rise_300K_percent_per_K": 0.35, "resistivity_77K_microohm_cm": 10, "resistivity_of_8nm_wire_along_best_of_three_axes_300K_microohm_cm": 78, "current_weighted_mean_free_path_300K_nm": 4.8, "drude_lifetime_300K_fs": 11, "electronic_thermal_conductivity_by_wiedemann_franz_300K_W_per_m_K": 13, "plasma_energy_eV": 2.8, "root_mean_square_fermi_speed_1e6_m_per_s": 0.37, "states_of_both_spins_at_fermi_level_per_eV_per_atom": 0.46, "electron_phonon_coupling_lambda": 0.4, "transport_electron_phonon_coupling": 0.39, "phonon_energy_below_which_half_of_the_transport_coupling_lies_meV": 13, "phonon_energy_below_which_half_of_the_resistivity_at_77K_lies_meV": 10}, "structure": {"origin_choice": 2, "cell": {"a": 10.547}, "sites": [["Pd", "8a", 0.125, 0.125, 0.125], ["Pd", "16d", 0.5, 0.5, 0.5], ["Se", "32e", 0.2602, 0.2602, 0.2602]], "relaxed_in": "r²SCAN", "starting_structure": "a calculated one from the Alexandria database"}, "ground_state": {"method": "r²SCAN", "program": "dft", "energy_above_hull_meV_per_atom": 36, "magnetic_order": "none"}, "notes_on_the_results": {"notes": ["In μΩ cm, the resistivity is 1207 times the transport coupling, λ_tr, over the square of the plasma energy in eV, times 0.97 for how fully 300 K excites the phonons, and times 0.97 for the rest: the current favours the states that scatter least, and the bands change within kT of the Fermi level. The rise with temperature and the value at 77 K are by Ziman's formula, which at 77 K lay 10 to 80% above the full Boltzmann equation in our tests.", "The remaining notes are on the crystal's structure and ground state.", "An estimate puts this formula's other structure higher. It rests on a stored DFT result in the DFT code's r²SCAN+rVV10, shifted by a fit to the scale of the DFT code's r²SCAN. Only the shift depends on a structure that a learned potential relaxed."]}, "run_times": {"this_property": ["r²SCAN single point, 2 runs (14 atoms): 10 s (3×3×3 k-mesh) and 36 s (7×7×7 k-mesh) on 4 vCPUs (Intel Xeon).", "r²SCAN relaxation (14 atoms, 5×5×5 k-mesh, 2 steps): 27 s on 4 vCPUs (Intel Xeon).", "r²SCAN DFPT electron–phonon coupling with its ground state, Boltzmann resistivity and Eliashberg equations (14 atoms, 4×4×4 k-mesh, 2×2×2 q-mesh, 12×12×12 fine k- and q-mesh): 12 min on 60 vCPUs (Intel Xeon).", "Together these used 12 vCPU-hours."]}}